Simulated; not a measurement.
{"formula": "Sm2Fe15Al2", "space_group": "R-3m", "property": "magnetic moments under pressure", "method": {"name": "r²SCAN, from cells of slightly less and more volume with the shape and atoms relaxed, at 0 K", "program": "our DFT code", "known_error": "In our tests of r²SCAN on three strongly magnetic metals, the net moment's fall with pressure was within 12% of the measured one in two of them, but three times too small in YFe₂, and in 29 crystals whose d ln m/d ln V was 1 or more, another meta-GGA found no magnetic order in half, and typically differed by a factor of two in the rest; none of those tests used our PAW files with 4f in the core."}, "notes": ["The remaining notes are on the crystal's structure and ground state.", "Sm is calculated as trivalent, with its 4f electrons held in the core, so their moment and levels are left out. Its PAW file is pslibrary's, regenerated with an added f projector that was set by agreement with VASP.", "r²SCAN puts the magnetic metals Cr, Fe and Co too low in energy beside many of their compounds, so one that has been made can seem unstable, most of all where that element is among its competing phases.", "r²SCAN can give a metal moments that are too large, or that the real one lacks, and can choose the wrong order."], "structure": {"cell": {"a": 8.627, "c": 12.576}, "sites": [["Sm", "6c", 0, 0, 0.3472], ["Fe", "9d", 0.5, 0, 0.5], ["Fe", "18f", 0.2922, 0, 0], ["Fe", "18h", 0.1662, 0.8338, 0.1762], ["Al", "6c", 0, 0, 0.1028]], "relaxed_in": "r²SCAN", "starting_structure": "a calculated one from the Materials Project"}, "values": {"log_moment_slope_with_log_volume": 0.68, "hydrostatic_bulk_modulus_GPa": 120}, "ground_state": {"method": "r²SCAN", "program": "our DFT code", "energy_above_hull_meV_per_atom": 82, "magnetic_order_without_4f_moments": "ferromagnetic"}, "notes_on_the_results": {"notes": ["With 2% less and more volume (steps of 0.02 in ln V), and the shape and atoms relaxed, in the same magnetic order, the pressure changes by +2.46 and −2.32 GPa, which is a bulk modulus of 120 GPa. Each 1% of volume changes a by 0.30% and c by 0.40%.", "The integral of the spin density's size, which is 2.41 μB per atom, changes by −1.41% when squeezed and by +1.30% when stretched, so d ln m/d ln V is 0.68. The net moment changes by −0.496 and +0.408 μB per formula unit."]}, "run_times": {"this_property": ["Our DFT code, r²SCAN relaxation in a fixed cell, 5 runs (19 atoms, 400 k-points, spin-polarised): from 44 s (3 steps) to 93 s (4 steps) on 16 vCPUs, summing to 5.4 min."]}}